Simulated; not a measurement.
{"formula": "NpP", "space_group": "Fm-3m", "property": "surface energy and work function", "of": {"face": "(1 1 0)", "termination": "NpP, with NpP at 2.04 Å beneath it as cut"}, "method": {"name": "r²SCAN on a slab", "program": "dft", "known_error": "In our r²SCAN tests on four faces of Fe and Ni, work functions were 0.25 to 1.0 eV too low, and Fe's mean surface energy matched measurement; other magnets' are untested."}, "notes": ["The slab was started in the crystal's magnetic order, and no other was tried at the face.", "Its f electrons can settle in other orbitals than the crystal's, which isn't checked directly. In our tests that moved a metal's surface energy by about 0.1 J/m², and made an oxide's far too high.", "The surface stress is rough: in our test on one face of a metal, it went from 0.8 to 1.9 N/m with the mesh and the thickness.", "The moments are sizes, for each element's outermost atoms, however deep those lie. Each is within a sphere whose radius is about 0.4 of its atom's shortest bond, so a change in that bond at the face changes the value by that alone.", "The cut breaks 17.1 Np–P (2.89 Å) bonds per nm², for the two new faces together.", "The slab is bare and stoichiometric. A learned potential (PET-OMat) chose its cut and starting positions, from which r²SCAN relaxed it. A reconstruction may have been missed, and no other thickness was tried.", "The values leave out spin–orbit coupling.", "The remaining notes are on the crystal's structure and ground state.", "A partly filled 5f shell has several states in r²SCAN, and a calculation can end in one that is up to 0.1 eV per atom above the lowest, with another gap and another ranking of the magnetic orders. In our tests, r²SCAN's volumes for metals with moments on uranium, plutonium or americium ran from 6% too small to 15% too large.", "The ground state's moments on neptunium are the spins alone, without the orbital moments that spin–orbit coupling brings. The real moments on neptunium, and their order, may be quite different, and in many such metals they vanish.", "DFT can miss strong correlation in the 5f bands of neptunium, so the real states at the Fermi level may be quite different.", "r²SCAN can give a metal moments that are too large, or that the real one lacks, and can choose the wrong order."], "caution": "Some of these results are doubtful; see the notes after them.", "values": {"surface_energy_J_per_m2": 1.52, "work_function_eV": 3.02, "tensile_surface_stress_averaged_over_directions_N_per_m": -0.4, "outer_atoms_move_out_from_slab_middle_A": {"P": -0.15, "Np": -0.19}, "moment_within_spheres_of_topmost_atoms_μB": {"Np": 3.67}, "their_moment_within_spheres_in_the_crystal_μB": {"Np": 3.52}}, "structure": {"cell": {"a": 5.76}, "sites": [["Np", "4a", 0, 0, 0], ["P", "4b", 0.5, 0.5, 0.5]], "relaxed_in": "r²SCAN", "starting_structure": "a calculated one from the Materials Project", "slab": {"atoms": 24, "thickness_A": 12.3, "surface_cell": {"a": 7.02, "b": 7.02, "gamma": 71.2}}}, "ground_state": {"method": "r²SCAN", "program": "dft", "energy_above_hull_meV_per_atom": 0, "magnetic_order": "ferromagnetic", "kind_of_order_is_decided_in_this_method": false}, "notes_on_the_results": {"notes": ["The final run lies 0.04 J/m² above the end of the relaxation, so it may be in another state of its spins or orbitals, in which the atoms weren't relaxed.", "The final run leaves forces of up to 0.20 eV/Å, so the moves are rough.", "The remaining notes are on the crystal's structure and ground state.", "A distortion to a lower symmetry strains the crystal by up to 0.9%, which is averaged out in the structure that is given.", "Spin–orbit coupling takes the ground state's density of states at the Fermi level from 0.35 to 0.52 per eV per atom. So large a change may come from a sharp peak, and is then unreliable."]}, "run_times": {"this_property": ["The learned potential PET-OMat, first guess at the structure, which DFT may not use (8 atoms): 10 s on 4 vCPUs (AMD EPYC).", "The learned potential PET-OMat, screening and relaxations of candidate slabs, 3 runs (at most 96 atoms): from 32 s (1 face) to 66 s (7 faces) on 16 vCPUs (AMD EPYC), summing to 2.3 min.", "r²SCAN relaxation in a fixed cell, 3 runs (spin-polarised, cell with vacuum): from 2.0 min (16 atoms, 49 k-points, 3 steps) to 47 min (32 atoms, 30 k-points, 6 steps) on 16 vCPUs (AMD EPYC), summing to 56 min.", "r²SCAN single point, 5 runs (spin-polarised): from 94 s (16 atoms, 100 k-points, cell with vacuum) to 4.0 min (24 atoms, 64 k-points, cell with vacuum) on 16 vCPUs (AMD EPYC), summing to 15 min.", "r²SCAN single point (32 atoms, 56 k-points, spin-polarised, cell with vacuum): 68 min on 32 vCPUs (Intel Xeon).", "r²SCAN single point, with its SCF unconverged (32 atoms, 56 k-points, spin-polarised, cell with vacuum): 21 min on 16 vCPUs (AMD EPYC).", "Together these used 61 vCPU-hours.", "These runs were for 3 cuts of its faces together."]}}